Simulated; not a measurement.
{"formula": "NiSe", "space_group": "R-3m", "property": "relaxed structure and formation energy", "method": {"name": "r²SCAN+rVV10", "program": "dft", "known_error": "On layered crystals in our tests, it missed measured formation enthalpies by 0.08 eV per atom and volumes by 1.9% on average. Its competing phases and elements may have used any of our builds. Put on one zero, their energies agreed within 0.13 meV per atom in nine of ten, but about one magnetic run in fifty ended in another state."}, "notes": ["A learned potential took the relaxation's first steps, and DFT finished it. No distortion of lower symmetry was looked for, except any that an order of spins or orbitals brings, so the crystal may be unstable against one.", "The hull is built from a list of measured and predicted phases of these elements, in the same method. Most of those were relaxed by a learned potential and then loosely by DFT, which in a few left the potential's cell as it was.", "In our tests the cohesive energies of 22 transition metals missed by 0.4 eV per atom on average, and a compound carries its elements' errors in proportion.", "The states at the Fermi level are averaged over about 0.1 eV.", "The formation energy is relative to ferromagnetic fcc Ni and trigonal Se."], "values": {"formation_energy_eV_per_atom": -0.295, "energy_above_hull_meV_per_atom": 65, "cohesive_energy_eV_per_atom": 4.1, "band_gap_eV": 0.0, "states_at_fermi_level_per_eV_per_atom": 0.74, "unenhanced_sommerfeld_coefficient_mJ_per_K2_per_mol_of_atoms": 1.75, "density_g_per_cm3": 6.45, "volume_Å3_per_atom": 17.71, "magnetic_order": "none", "dimensions_of_bonding": 2, "is_polar": false, "nearest_neighbours_Å": {"Ni–Se": 2.3}, "neighbours": {"Ni": "4 Se (3 at 2.30 and 1 at 2.34 Å) and 3 Ni at 2.57 Å [NiSe₄ tetrahedron, angles 106 to 113°]", "Se": "4 Ni (3 at 2.30 and 1 at 2.34 Å)"}, "lowest_mixture_of_other_formulas": [{"formula": "Ni3Se4", "space_group": "Fd-3m", "share_of_atoms": 0.583, "formation_energy_eV_per_atom": -0.378, "structure_is_from": "the Materials Project"}, {"formula": "Ni3Se2", "space_group": "R32", "share_of_atoms": 0.417, "formation_energy_eV_per_atom": -0.295, "structure_is_from": "the Materials Project"}], "energy_above_that_mixture_meV_per_atom": 48}, "measured": ["Measured on NiSe (phase not stated): cohesive energy 728 kJ/mol (heats of formation).", "Measured on NiSe (mäkinenite (γ), R3m): density 7.22 g/cm³ (calculated from X-ray cell).", "Measured on NiSe (mäkinenite, R3m): density 7.23 g/cm³.", "Measured on NiSe (phase not stated): density 7.36 g/cm³.", "Measured on NiSe (phase not stated): formation enthalpy -14.1 kcal/mol (298 K).", "Measured on NiSe (phase not stated): formation enthalpy -74.9 kJ/mol (298 K).", "Measured on NiSe (P63/mmc): volume 15.51 Å³/atom (diffraction).", "Measured on NiSe (P63/mmc): volume 15.55 Å³/atom (diffraction)."], "structure": {"cell": {"a": 3.672, "c": 18.203}, "sites": [["Ni", "6c", 0, 0, 0.1269], ["Se", "6c", 0, 0, 0.2555]], "relaxed_in": "r²SCAN+rVV10", "before_relaxation": {"source": "a calculated one from the Alexandria database", "space_group": "R-3m", "cell": {"a": 3.72, "c": 18.79}, "sites": [["Ni", "6c", 0, 0, 0.1278], ["Se", "6c", 0, 0, 0.254]]}}, "notes_on_the_results": {"notes": ["Through its 4 Se, Ni shares edges with 3 Ni, and corners with 6 Ni (Ni–Se–Ni 106°).", "The strongest bonds, judged by their lengths, form layers, and the shortest contact between those is Se–Se at 3.54 Å.", "The crystal lies 65 meV per atom above another structure of this formula, a measured one (COD 1538817) in space group P6_3/mmc. That structure has a formation energy of −0.360 eV per atom and 15.9 Å³ per atom, and is listed with 4 atoms in its primitive cell. On its own mesh of k-points, that structure's gap is 0.3 eV in r²SCAN+rVV10 (a full calculation may find another magnetic order, and a gap that differs by about 1 eV).", "The relaxed crystal is itself among the listed phases, one built by analogy with a form of NiTe.", "No lower state came from starting with parallel or opposed spins."]}, "run_times": {"relaxation_and_ground_state": ["The learned potential PET-OMat, first guess at the structure, which DFT may not use (4 atoms): 9 s on 4 vCPUs (AMD EPYC).", "r²SCAN+rVV10 single point, 8 runs: from 6 s (4 atoms, 784 k-points, light settings) to 16 s (8 atoms, 392 k-points, spin-polarised, light settings) on 4 vCPUs (AMD EPYC), summing to 86 s.", "r²SCAN+rVV10 single point, 2 runs (8 atoms, 392 k-points, spin-polarised, light settings): 9 to 10 s each on 16 vCPUs (AMD EPYC).", "r²SCAN+rVV10 relaxation (4 atoms, 500 k-points, 7 steps): 15 s on 4 vCPUs (AMD EPYC).", "r²SCAN+rVV10 relaxation (4 atoms, 2,916 k-points, 6 steps): 8 s on 16 vCPUs (AMD EPYC).", "r²SCAN+rVV10 single point with band energies (4 atoms, 784 k-points, bands at 300 k-points): 9 s on 4 vCPUs (AMD EPYC).", "Together these used 15 vCPU-minutes."]}}